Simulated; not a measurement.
{"formula": "NaAsSe2", "space_group": "Pbca", "property": "relaxed structure and ground state", "method": {"name": "rev-vdW-DF2", "program": "VASP 6.6.1", "in_general": "The crystal is relaxed with density functional theory in VASP, a plane-wave PAW code, using rev-vdW-DF2, a nonlocal van der Waals functional, with spin. DFT starts from a learned potential's guess (PET-MAD or PET-OMat) where that lies near the starting structure, and from the starting structure too where the guess goes far. A few collinear magnetic orders are tried wherever a moment survives, and the relaxation keeps the starting symmetry unless such an order lowers it. All this is at 0 K, for perfectly ordered crystals, without zero-point energy, spin–orbit coupling or a Hubbard U. VASP gives the energies, forces and stresses, and our own optimiser moves the atoms and the cell, with the stress corrected for the finite cutoff."}, "values": {"volume_Å3_per_atom": 26.05, "density_g_per_cm3": 4.08, "formation_energy_eV_per_atom": -0.54, "band_gap_eV": 0.98, "least_direct_gap_eV": 1.03, "magnetic_order": "none"}, "structure": {"cell": {"a": 5.827, "b": 24.171, "c": 11.836}, "sites": [["Na", "8c", 0.221, 0.2518, 0.1237], ["Na", "8c", 0.2402, 0.4976, 0.6246], ["As", "8c", 0.2116, 0.6084, 0.8545], ["As", "8c", 0.2462, 0.1425, 0.3547], ["Se", "8c", 0.1751, 0.1261, 0.1485], ["Se", "8c", 0.2206, 0.2391, 0.3735], ["Se", "8c", 0.2178, 0.1241, 0.648], ["Se", "8c", 0.2403, 0.512, 0.8742]], "relaxed_in": "rev-vdW-DF2", "starting_structure": "a measured one from the Crystallography Open Database", "before_relaxation": {"space_group": "Pbca", "cell": {"a": 5.83, "b": 24.27, "c": 11.82}, "sites": [["Na", "8c", 0.199, 0.2481, 0.1247], ["Na", "8c", 0.2401, 0.5007, 0.6266], ["As", "8c", 0.2122, 0.6122, 0.8565], ["As", "8c", 0.2252, 0.1385, 0.3559], ["Se", "8c", 0.1426, 0.1219, 0.1553], ["Se", "8c", 0.2031, 0.2331, 0.3734], ["Se", "8c", 0.2068, 0.1284, 0.6553], ["Se", "8c", 0.2405, 0.5182, 0.8761]]}}, "measured": ["Measured at an unlisted temperature: a = 5.830 Å, b = 24.270 Å and c = 11.820 Å (Eisenmann and Schäfer, Zeitschrift für anorganische und allgemeine Chemie 456, 87, 1979; COD 1527333). The relaxed volume is 0.3% smaller. In the measured cell, the relaxed fractional coordinates put every atom within 0.23 Å of its measured place."], "notes_on_the_results": {"notes": ["Relaxed NaAsSe₂: space group Pbca, 64 atoms in the primitive cell, 26.05 Å³ per atom, 4.08 g/cm³", "Neighbours: Na1 and Na2 have 6 Se at 2.93 to 3.08 Å [NaSe₆ octahedron, angles 78 to 104°]. As1 and As2 have 3 Se at 2.35 to 2.53 Å [AsSe₃ trigonal pyramid]. Se1 and Se3 have 2 As at 2.51 to 2.53 Å (99° apart) and 2 Na at 3.01 to 3.08 Å. Se2 and Se4 have 1 As at 2.35 Å and 4 Na at 2.93 to 2.98 Å.", "Formation energy: −0.540 eV per atom, from bcc Na (space group Im-3m), grey As (space group R-3m) and trigonal Se (space group P3_121).", "Magnetism: no moments survive from a start with parallel spins.", "Band gap (rev-vdW-DF2): 0.98 eV, indirect, from a point near k = (0.33, 0, 0) to Γ. The least direct gap is 1.03 eV, at Γ. Here k is in the reciprocal axes of the conventional cell."]}, "run_times": {"this_calculation": ["The learned potential PET-MAD, first guess at the structure, which DFT may not use (64 atoms): 12 s on 4 vCPUs (Intel Xeon).", "VASP, rev-vdW-DF2 single point, 2 runs (64 atoms): 11 min (6 k-points, spin-polarised, light settings) and 21 min (12 k-points) on 32 vCPUs (AMD EPYC).", "The learned potential PET-OMat, finite-difference Hessian to precondition DFT's relaxation, 2 runs (64 atoms): 16 to 19 s each on 4 vCPUs (AMD EPYC).", "VASP, rev-vdW-DF2 relaxation, 2 runs (64 atoms, 5 steps): 31 min (6 k-points) and 43 min (8 k-points) on 32 vCPUs (AMD EPYC).", "VASP, rev-vdW-DF2 single point with band energies (64 atoms, 12 k-points, bands at 66 k-points): 85 min on 32 vCPUs (AMD EPYC).", "Together these used 102 vCPU-hours."]}}